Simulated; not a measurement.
{"formula": "MnS", "space_group": "F-43m", "property": "magnetic ground state among collinear orders", "method": {"name": "r²SCAN", "program": "dft", "known_error": "On insulators without a U in our tests, it told rightly whether a magnet has a net moment or is an antiferromagnet in 124 of 135, missed measured ordered moments by 0.4 μB on average, and gave an order to 9 of 22 that really have none."}, "notes": ["The moments are spins alone, and a site's is that within a sphere whose radius is about 0.4 of its atom's shortest bond."], "caution": "Some of these results are doubtful; see the notes after them.", "structure": {"cell": {"a": 5.541}, "sites": [["Mn", "4a", 0, 0, 0], ["S", "4c", 0.25, 0.25, 0.25]], "relaxed_in": "r²SCAN", "starting_structure": "a measured one from the Crystallography Open Database"}, "values": {"magnetic_order": "antiferromagnetic", "kind_of_order_is_decided_in_this_method": true, "net_moment_μB_per_formula_unit": 0.0, "site_moments_μB": {"Mn": [4.12, -4.12]}, "list_of_orders": [{"order": "the ground state's order (spins opposed in 2/3 of the Mn–Mn pairs at 3.99 Å and 1/3 at 5.65 Å)", "energy_meV_per_magnetic_atom": -171}, {"order": "spins opposed in 2/3 of the Mn–Mn pairs at 3.99 Å and none at 5.65 Å", "energy_meV_per_magnetic_atom": -167}, {"order": "spins opposed in half of the Mn–Mn pairs at 3.99 Å and all at 5.65 Å", "energy_meV_per_magnetic_atom": -128}, {"order": "parallel spins", "energy_meV_per_magnetic_atom": 0}]}, "measured": ["The measured magnetic order is antiferromagnetic, in a type-III face-centred cubic pattern, at low temperature (quoted by Hines et al., Journal of Physics: Condensed Matter, 1997).", "A real order can be non-collinear, or repeat over a longer distance than any of the few arrangements that are calculated."], "ground_state": {"method": "r²SCAN", "program": "dft", "energy_above_hull_meV_per_atom": 0}, "notes_on_the_results": {"notes": ["By their coarse meshes of k-points, the list's energies can be several meV off.", "Spins are opposed in 2/3 of the Mn–Mn pairs at 3.92 Å and in 1/3 at 5.54 Å.", "This is the lowest state found from four collinear starts. The list's distances and energies, per Mn, are from rougher runs with fewer k-points, on the structure relaxed from parallel spins. With the two compared states relaxed and with the full k-points, this state lies 195 meV per Mn below parallel spins.", "In its magnetic order, a distortion strains the crystal by up to 0.5%, which is averaged out in the structure that is given.", "Without a U, the gap in r²SCAN of a compound with moments on an open d shell can be several times too narrow."]}}